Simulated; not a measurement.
{"formula": "Ta2V3Ge", "space_group": "R-3m", "property": "Bader charges", "method": {"name": "r²SCAN, with Bader's analysis of the density", "program": "our DFT code", "known_error": "In our tests on over 100 crystals, our DFT code's and VASP's mean charges of an element differed by 0.01 e in the median, and by about 0.3 e at most, in perchlorates, where our DFT code's match a calculation with all the electrons."}, "notes": ["A Bader charge is not an oxidation state: in a salt it's usually smaller, and in an alloy it also counts how the atoms share the space.", "Our own script averages the atoms' charges, and gives any maximum of the density on a bond between two like atoms of a non-metal or metalloid to those atoms.", "Electrons between the atoms, as in an electride, count as an atom's unless the density has a maximum there.", "The values leave out spin–orbit coupling."], "caution": "The crystal's structure or ground state is in some doubt; see the notes after the results.", "values": {"mean_charges_e": {"Ta": 0.32, "V": 0.22, "Ge": -1.29}, "mean_basin_volumes_Å3": {"Ta": 17.7, "V": 12.2, "Ge": 17.6}}, "structure": {"cell": {"a": 4.958, "c": 12.636}, "sites": [["Ta", "6c", 0, 0, 0.3747], ["V", "9d", 0.5, 0, 0.5], ["Ge", "3a", 0, 0, 0]], "relaxed_in": "r²SCAN", "starting_structure": "a calculated one from the Alexandria database"}, "ground_state": {"method": "r²SCAN", "program": "our DFT code", "energy_above_hull_meV_per_atom": 31, "magnetic_order": "none"}, "notes_on_the_results": {"notes": ["The remaining notes are on the crystal's structure and ground state.", "Another structure of this formula, one from the Materials Project in space group P6_3/mmc, lies 14 meV per atom below the crystal."]}, "run_times": {"this_property": ["Our DFT code, r²SCAN single point with Bader charges (6 atoms, 1,024 k-points): 31 s on 4 vCPUs (Intel Xeon)."]}}